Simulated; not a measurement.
{"formula": "Fe2IrCu", "space_group": "P4/mmm", "property": "band gap", "method": {"name": "HSE06, without phonons or spin–orbit coupling", "program": "dft", "known_error": "In our tests HSE06 closed several narrow gaps, of up to 0.3 eV, and an optical one of 0.75 eV. A zero can also be false where the real crystal has a lower symmetry."}, "notes": ["The remaining notes are on the crystal's structure and ground state.", "r²SCAN puts the magnetic metals Cr, Fe and Co too low in energy beside many of their compounds, so one that has been made can seem unstable, most of all where that element is among its competing phases.", "r²SCAN can give a metal moments that are too large, or that the real one lacks, and can choose the wrong order."], "structure": {"cell": {"a": 4.261, "c": 2.835}, "sites": [["Fe", "2e", 0, 0.5, 0.5], ["Ir", "1a", 0, 0, 0], ["Cu", "1c", 0.5, 0.5, 0]], "relaxed_in": "r²SCAN", "starting_structure": "a calculated one from the Alexandria database"}, "values": {"band_gap_eV": 0.0}, "ground_state": {"method": "r²SCAN", "program": "dft", "energy_above_hull_meV_per_atom": 128, "band_gap_eV": 0.0, "band_gap_with_spin_orbit_eV": 0.0, "magnetic_order": "antiferromagnetic"}, "notes_on_the_results": {"notes": ["The remaining notes are on the crystal's structure and ground state.", "The crystal's relaxation began in space group Pmm2 with 4 atoms in the primitive cell, and ended within 0.03 Å of the higher symmetry of space group P4/mmm."]}, "run_times": {"this_property": ["HSE06 single point with band energies (8 atoms, 245 k-points, bands at 12 k-points, spin-polarised): 66 s on 16 vCPUs (AMD EPYC).", "HSE06 single point (8 atoms, 245 k-points, spin-polarised): 33 s on 16 vCPUs (AMD EPYC).", "Together these used 26 vCPU-minutes."]}}